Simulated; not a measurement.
{"formula": "LaPd6B", "space_group": "R-3m", "property": "plasma frequency and Fermi velocity", "method": {"name": "r²SCAN", "program": "The DFT code and BoltzTraP2 26.3.1", "known_error": "In our tests on 28 metals, its plasma frequencies missed the measured ones by 13% in the median and were mostly too high, most of all in the magnets Fe and FeSn, at 1.7 and 2.6 times the measured."}, "notes": ["BoltzTraP2 interpolated the bands from 3281 irreducible k-points. The sums over the Fermi surface are at 300 K, without spin–orbit coupling. The plasma frequency is Drude's, unscreened. All electrons are taken to have one mean free path λ, which isn't calculated. Correlations that make electrons heavier are left out."], "values": {"plasma_frequency_eV": 3.32, "rms_fermi_velocity_1e5_m_per_s": 4.64, "resistivity_times_mean_free_path_1e-16_ohm_m2": 22.2, "lowest_plasma_frequency_eV": 2.86, "highest_plasma_frequency_eV": 4.09, "resistivity_times_mean_free_path_along_best_axis_1e-16_ohm_m2": 14.5, "resistivity_times_mean_free_path_along_worst_axis_1e-16_ohm_m2": 30.2}, "structure": {"cell": {"a": 5.647, "c": 14.996}, "sites": [["La", "3a", 0, 0, 0], ["Pd", "18h", 0.1605, 0.8395, 0.2449], ["B", "3b", 0, 0, 0.5]], "relaxed_in": "r²SCAN", "starting_structure": "a calculated one from the Alexandria database"}, "ground_state": {"method": "r²SCAN", "program": "dft", "energy_above_hull_meV_per_atom": 76, "magnetic_order": "none"}, "notes_on_the_results": {"notes": ["The plasma frequency is 2.86 eV in the ab plane and 4.09 along c, with a root mean square of 3.32. On their own k-mesh, these sums have 0.34 states per eV and atom at the Fermi level.", "The resistivity times λ is 30.2 × 10⁻¹⁶ Ω m² in the ab plane and 14.5 along c, with a harmonic mean of 22.2."]}, "run_times": {"this_property": ["r²SCAN single point with band energies (8 atoms, 7×7×7 k-mesh, bands at 65 k-points): 10 s on 4 vCPUs (AMD EPYC).", "r²SCAN single point with band energies, 10 runs (8 atoms, 7×7×7 k-mesh): from 7 s (bands at 417 k-points) to 25 s (bands at 320 k-points) on 16 vCPUs, summing to 2.6 min.", "BoltzTraP2, band interpolation and Boltzmann transport, 4 runs (8 atoms, 6 bands): from 5 s (65 irreducible k-points) to 12 s (1,156 irreducible k-points) on 4 vCPUs (AMD EPYC), summing to 28 s.", "BoltzTraP2, band interpolation and Boltzmann transport (8 atoms, 6 bands, 3,281 irreducible k-points): 49 s on 32 vCPUs (AMD EPYC).", "Together these used 70 vCPU-minutes."]}}